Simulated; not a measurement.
{"property": "hyperfine couplings of a paramagnetic defect, as ESR and ENDOR would see them", "host": "diamond", "formula": "C", "defect": "Ge on a site of C next to N on a site of C", "symbol": "Ge_C–N_C", "charge": 0, "spin_S": "1/2", "method": "Every coupling is calculated by DFT, and not measured, in the plane-wave PAW program VASP 6.6.1 (a patched build), with the tensors as in Szász, Hornos, Marsman and Gali (Phys. Rev. B 88, 075202). Each is under its method's name: the screened hybrid HSE06; DD-PBE0, an unscreened hybrid with a share of 1/ε∞ = 0.173 of exact exchange (with ε∞ from r²SCAN in our DFT code); the meta-GGA r²SCAN; or the GGA PBEsol. With less exact exchange a trapped carrier tends to spread further. The cell has 216 sites, on r²SCAN's lattice from our DFT code, with the Γ point alone, a cutoff of 400 eV and the PAW files C, Ge_d_GW and N. The starting structure and the spin came from an earlier search over sites, shapes and spins, in r²SCAN and HSE06 in our DFT code. HSE06 relaxed it at that spin, aiming at forces under 0.05 eV/Å. Each method was then made self-consistent at that one structure and spin, from HSE06's orbitals. The contact term includes VASP's perturbative term for the core's polarisation at C and N, which VASP finds with a GGA's potential in every method. It leaves out the frozen core's polarisation at Ge. The calculation is scalar-relativistic, with no spin–orbit coupling, and so has no g shift and no orbital term. It has no vibrations either. Nuclear spins, moments and abundances are from EasySpin's table, after Stone (IAEA INDC(NDS)-0658 and 0650).", "lab_check": "For nuclei other than transition-metal guests' own, the method passed its check against 73 measured couplings of 45 centres: HSE06's median error in a coupling's size was 7%, with 65 within 30%. DD-PBE0's was 7%, r²SCAN's 10% and PBEsol's 19%. HSE06's median error in 16 measured quadrupole couplings' sizes was 8%, and 58 of 71 centres had the point group of their source's model. Signs weren't checked, and many of the measured values were read from abstracts or from others' tables. Another 8 measured centres have no finished calculation.", "known_error": "In tests in HSE06 on a few centres, the largest coupling of the atom with the most spin changed by up to 7% in a cell twice as large (5 centres, in SiC, AlN, Si₃N₄ and HfO₂), by up to 3% with a higher cutoff and finer grids (9 centres), and by under 1% when relaxed further (10). In the first two of those tests, weaker couplings changed by up to 11% and 6%. All of those were at the Γ point. For five more centres in smaller cells of InGaZnO₄, In₂O₃ and ZnO, three of them at a mean-value point, the higher cutoff and finer grids changed none by over 4%. In narrower gaps the spin reaches further, and the errors are larger: for Se⁺ in Si, in PBEsol, 512 sites on a mesh changed the nearest Si's coupling by about 20%, and a weaker one by over a factor of two. Each PAW file was tested on a few small radicals or free ions, against all-electron X2C in PySCF in the same functional, with the coupling's operator by our own code. Each isotope below has VASP's error in a for the worst test with s-like spin, and for the worst with pure p or d spin, whose a comes from polarisation alone, where there was such a test. Those errors are percentages of the all-electron HSE06 value, and a positive one lies on the side away from zero. With p or d spin, much of r²SCAN's and PBEsol's difference from HSE06 in a is this error in the core's treatment, so b and the atoms' spins compare the functionals more fairly. The field gradients weren't tested in that way. Quadrupole couplings of B, Zn, Ga, Ge and In may be somewhat off. Searching 61 defects again, with three times the random moves, found a lower state at 7 of their 183 stable charges (4%).", "definitions": "Couplings are for H = S·A·I, with the state's whole spin S, and include the sign of the isotope's magnetic moment. The isotropic part a is the contact term. The axial part b is half of the dipolar principal value of largest size, so an axial tensor has a + 2b along its axis and a − b across it. At g = 2, 28.0 MHz splits a line by 1 mT. Vzz is the electric field gradient's principal value of largest size, and η is |Vxx − Vyy|/|Vzz|. In the methods other than HSE06, b and Vzz are from the principal values whose axes lie nearest to HSE06's. An atom's spin is the net spin, in electrons, of all the space that is nearer to it than to any other atom, so a vacancy's is shared among its neighbours. The parts by angular momentum are those within its PAW sphere, which misses much of a diffuse orbital and can take in some of a neighbour's. Places are in Å from the defect's middle. They and the axes are in the Cartesian frame of the primitive cell below. A small v is a vacancy.", "structure_in_HSE06": {"in_words": "One Ge lies on a 4-fold site of C, with 1 N at 1.73 Å and 3 C at 1.77 to 1.79 Å. One N lies 0.34 Å from a 4-fold site of C, with 2 C at 1.43 Å and 1 Ge at 1.73 Å. Those two atoms are 1.73 Å apart.", "atoms_as_element_x_y_z_spin": ["Ge -0.44 0.60 -0.44 0.00", "N 0.44 -0.60 0.44 0.19", "C 1.32 -1.27 -0.47 0.00", "C -0.47 -1.27 1.32 0.00", "C 0.57 1.63 -1.47 0.00", "C -1.47 1.63 0.57 0.00", "C -1.48 -0.40 -1.48 0.00", "C 1.46 0.80 1.46 0.57"]}, "spin_on_all_atoms_by_element": {"HSE06": {"C": 0.81, "Ge": 0.0, "N": 0.19}, "DD-PBE0": {"C": 0.81, "Ge": 0.0, "N": 0.19}, "r²SCAN": {"C": 0.82, "Ge": 0.0, "N": 0.18}, "PBEsol": {"C": 0.81, "Ge": 0.0, "N": 0.18}}, "isotopes": {"¹⁴N": {"I": "1", "γ/2π_MHz/T": 3.078, "Q_barn": 0.02044, "natural_abundance_percent": 99.632, "tests_on_radicals": {"with s-like spin": {"all_electron_a_in_HSE06_MHz": 127, "VASP's_error_percent": {"HSE06": 2, "r²SCAN": 13, "PBEsol": 5}}, "with pure p spin": {"all_electron_a_in_HSE06_MHz": 26.2, "VASP's_error_percent": {"HSE06": 6, "r²SCAN": 67, "PBEsol": 22}}, "VASP's_error_in_b_in_HSE06_percent": 3}}, "⁷³Ge": {"I": "9/2", "γ/2π_MHz/T": -1.49, "Q_barn": -0.19, "natural_abundance_percent": 7.73, "tests_on_radicals": {"with s-like spin": {"all_electron_a_in_HSE06_MHz": -209, "VASP's_error_percent": {"HSE06": -3, "r²SCAN": -4, "PBEsol": 0}}, "with pure p spin": {"all_electron_a_in_HSE06_MHz": -60.2, "VASP's_error_percent": {"HSE06": -12, "r²SCAN": -18, "PBEsol": 1}}, "VASP's_error_in_b_in_HSE06_percent": -1}}, "¹³C": {"I": "1/2", "γ/2π_MHz/T": 10.708, "natural_abundance_percent": 1.07, "tests_on_radicals": {"with s-like spin": {"all_electron_a_in_HSE06_MHz": 288, "VASP's_error_percent": {"HSE06": 1, "r²SCAN": 9, "PBEsol": 5}}, "with pure p spin": {"all_electron_a_in_HSE06_MHz": 83.2, "VASP's_error_percent": {"HSE06": 5, "r²SCAN": 40, "PBEsol": 19}}, "VASP's_error_in_b_in_HSE06_percent": 3}}}, "about_the_shells": "No symmetry was imposed on the runs. The approximate point group has those of the crystal's operations that keep the nearby atoms within 0.07 Å (0.2 Å in a flexible network, if its bonds match), and the main spins and their couplings within 15%, in HSE06 or on a mesh if one was run. Spins and tensors are averaged over it, since the supercell and its k-point often have less symmetry than the defect. Where they split like nuclei by more than that, the group found is too low. A shell is the nuclei of one element that lie about as far from the defect's middle and whose principal values match within about 5% of the largest, by symmetry or by chance. Its values are their mean, and its place, neighbours and axis are those of one of them. Only the defect's own atoms, those with the most spin and the most strongly coupled are given, and none that lies nearly as close to the defect's image in the next cell. The values are for one frozen structure, whose spin can be gathered on fewer atoms than ESR finds. A real centre that hops or tunnels between like distortions shows their average, and one on another of the host's sites may differ.", "approximate_point_group": "Cs", "shells": [{"nucleus": "¹⁴N", "count": 1, "role": "the defect's own", "place_Å": "0.44 -0.60 0.44", "from_the_nearest_atom_with_the_most_spin_Å": 2.02, "neighbours": "2 C at 1.43 Å and 1 Ge at 1.73 Å", "spin_on_each_atom": {"HSE06": 0.187, "DD-PBE0": 0.186, "r²SCAN": 0.177, "PBEsol": 0.183}, "spin_in_its_sphere_in_HSE06": {"s": 0.035, "p": 0.125}, "isotropic_a_MHz": {"HSE06": 110, "DD-PBE0": 108, "r²SCAN": 109, "PBEsol": 103}, "core's_part_of_a_in_HSE06_MHz": -8.49, "axial_b_MHz": {"HSE06": 10.2, "DD-PBE0": 10.1, "r²SCAN": 9.71, "PBEsol": 9.52}, "principal_values_in_HSE06_MHz": [130, 99.9, 99.4], "axis_of_b_in_HSE06": "0.51 0.69 0.51", "quadrupole_coupling_eQVzz/h_MHz": {"HSE06": -4.15, "DD-PBE0": -4.07, "r²SCAN": -4.18, "PBEsol": -3.63}, "η_in_HSE06": 0.77}, {"nucleus": "⁷³Ge", "count": 1, "role": "the defect's own", "place_Å": "-0.44 0.60 -0.44", "from_the_nearest_atom_with_the_most_spin_Å": 2.69, "neighbours": "1 N at 1.73 Å and 3 C at 1.77 to 1.79 Å", "spin_on_each_atom": {"HSE06": 0.001, "DD-PBE0": 0.002, "r²SCAN": 0.001, "PBEsol": 0.004}, "spin_in_its_sphere_in_HSE06": {"p": -0.003, "d": 0.001}, "isotropic_a_MHz": {"HSE06": 0.94, "DD-PBE0": 0.86, "r²SCAN": 0.34, "PBEsol": 0.73}, "axial_b_MHz": {"HSE06": 0.25, "DD-PBE0": 0.23, "r²SCAN": 0.27, "PBEsol": 0.17}, "principal_values_in_HSE06_MHz": [1.45, 0.88, 0.5], "axis_of_b_in_HSE06": "-0.46 0.76 -0.46", "quadrupole_coupling_eQVzz/h_MHz": {"HSE06": -52.0, "DD-PBE0": -51.9, "r²SCAN": -52.4, "PBEsol": -52.2}, "η_in_HSE06": 0.04}, {"nucleus": "¹³C", "count": 1, "role": "the one with the most spin in HSE06", "place_Å": "1.46 0.80 1.46", "neighbours": "3 C at 1.49 Å", "spin_on_each_atom": {"HSE06": 0.574, "DD-PBE0": 0.558, "r²SCAN": 0.574, "PBEsol": 0.495}, "spin_in_its_sphere_in_HSE06": {"s": 0.037, "p": 0.372}, "isotropic_a_MHz": {"HSE06": 181, "DD-PBE0": 168, "r²SCAN": 218, "PBEsol": 131}, "core's_part_of_a_in_HSE06_MHz": -82.1, "axial_b_MHz": {"HSE06": 68.4, "DD-PBE0": 66.9, "r²SCAN": 70.7, "PBEsol": 59.2}, "principal_values_in_HSE06_MHz": [318, 113, 112], "axis_of_b_in_HSE06": "0.57 0.59 0.57"}, {"nucleus": "¹³C", "count": 2, "place_Å": "3.12 2.43 1.32", "from_the_nearest_atom_with_the_most_spin_Å": 2.34, "neighbours": "4 C at 1.53 to 1.55 Å", "spin_on_each_atom": {"HSE06": 0.032, "DD-PBE0": 0.032, "r²SCAN": 0.033, "PBEsol": 0.032}, "spin_in_its_sphere_in_HSE06": {"s": 0.006, "p": 0.015}, "isotropic_a_MHz": {"HSE06": 40.8, "DD-PBE0": 40.2, "r²SCAN": 43.4, "PBEsol": 38.6}, "core's_part_of_a_in_HSE06_MHz": -2.45, "axial_b_MHz": {"HSE06": 3.38, "DD-PBE0": 3.32, "r²SCAN": 3.43, "PBEsol": 3.03}, "principal_values_in_HSE06_MHz": [47.6, 37.6, 37.3], "axis_of_b_in_HSE06": "0.58 0.58 0.57"}, {"nucleus": "¹³C", "count": 2, "place_Å": "0.44 1.55 2.23", "from_the_nearest_atom_with_the_most_spin_Å": 1.49, "neighbours": "4 C at 1.49 to 1.55 Å", "spin_on_each_atom": {"HSE06": -0.002, "DD-PBE0": 0.0, "r²SCAN": -0.005, "PBEsol": 0.006}, "spin_in_its_sphere_in_HSE06": {"s": -0.004, "p": -0.017}, "isotropic_a_MHz": {"HSE06": -26.6, "DD-PBE0": -24.4, "r²SCAN": -27.1, "PBEsol": -18.0}, "core's_part_of_a_in_HSE06_MHz": 3.24, "axial_b_MHz": {"HSE06": 1.02, "DD-PBE0": 1.07, "r²SCAN": 0.97, "PBEsol": 1.14}, "principal_values_in_HSE06_MHz": [-28.1, -27.1, -24.6], "axis_of_b_in_HSE06": "0.63 -0.54 -0.57"}, {"nucleus": "¹³C", "count": 1, "place_Å": "3.11 0.63 3.11", "from_the_nearest_atom_with_the_most_spin_Å": 2.35, "neighbours": "4 C at 1.53 to 1.55 Å", "spin_on_each_atom": {"HSE06": 0.019, "DD-PBE0": 0.019, "r²SCAN": 0.019, "PBEsol": 0.018}, "spin_in_its_sphere_in_HSE06": {"s": 0.003, "p": 0.008}, "isotropic_a_MHz": {"HSE06": 22.5, "DD-PBE0": 22.1, "r²SCAN": 24.3, "PBEsol": 21.3}, "core's_part_of_a_in_HSE06_MHz": -1.22, "axial_b_MHz": {"HSE06": 1.95, "DD-PBE0": 1.91, "r²SCAN": 1.97, "PBEsol": 1.68}, "principal_values_in_HSE06_MHz": [26.4, 20.8, 20.2], "axis_of_b_in_HSE06": "0.62 0.49 0.62"}, {"nucleus": "¹³C", "count": 2, "place_Å": "4.00 3.31 0.43", "from_the_nearest_atom_with_the_most_spin_Å": 3.72, "neighbours": "4 C at 1.53 to 1.54 Å", "spin_on_each_atom": {"HSE06": 0.01, "DD-PBE0": 0.01, "r²SCAN": 0.011, "PBEsol": 0.011}, "spin_in_its_sphere_in_HSE06": {"s": 0.002, "p": 0.005}, "isotropic_a_MHz": {"HSE06": 13.4, "DD-PBE0": 13.7, "r²SCAN": 15.0, "PBEsol": 15.3}, "core's_part_of_a_in_HSE06_MHz": -0.77, "axial_b_MHz": {"HSE06": 1.23, "DD-PBE0": 1.23, "r²SCAN": 1.31, "PBEsol": 1.19}, "principal_values_in_HSE06_MHz": [15.8, 12.2, 12.0], "axis_of_b_in_HSE06": "0.58 0.59 -0.56"}, {"nucleus": "¹³C", "count": 2, "place_Å": "-0.45 0.62 3.09", "from_the_nearest_atom_with_the_most_spin_Å": 2.52, "neighbours": "4 C at 1.54 to 1.55 Å", "spin_on_each_atom": {"HSE06": 0.009, "DD-PBE0": 0.009, "r²SCAN": 0.01, "PBEsol": 0.009}, "spin_in_its_sphere_in_HSE06": {"s": 0.002, "p": 0.005}, "isotropic_a_MHz": {"HSE06": 12.1, "DD-PBE0": 11.9, "r²SCAN": 13.0, "PBEsol": 11.2}, "core's_part_of_a_in_HSE06_MHz": -0.75, "axial_b_MHz": {"HSE06": 1.23, "DD-PBE0": 1.2, "r²SCAN": 1.26, "PBEsol": 1.1}, "principal_values_in_HSE06_MHz": [14.5, 11.1, 10.6], "axis_of_b_in_HSE06": "-0.51 -0.32 0.80"}], "agreement_between_methods": {"about": "Each is against HSE06. The overlap is 1 − Σ|s − s′|/Σ(|s| + |s′|) over all atoms, and is 1 where their spins are the same. The counts and the mean are over the shells above that have a principal value of 5 MHz or more in HSE06, and the mean is of the changes' sizes, in the principal value whose axis lies nearest to that of HSE06's largest.", "DD-PBE0": {"overlap_of_the_atoms'_spins": 0.98, "shells_with_the_same_sign_of_a": "7 of 7", "same_strongest_shell": true, "mean_change_in_the_largest_principal_value_percent": 3}, "r²SCAN": {"overlap_of_the_atoms'_spins": 0.98, "shells_with_the_same_sign_of_a": "7 of 7", "same_strongest_shell": true, "mean_change_in_the_largest_principal_value_percent": 7}, "PBEsol": {"overlap_of_the_atoms'_spins": 0.92, "shells_with_the_same_sign_of_a": "7 of 7", "same_strongest_shell": true, "mean_change_in_the_largest_principal_value_percent": 13}}, "host_crystal": {"space_group": "Fd-3m", "primitive_cell_Å": ["0.0000 1.7799 -1.7799", "-1.7799 -1.7799 0.0000", "0.0000 1.7799 1.7799"], "supercell_matrix": [[-3, 0, 3], [-3, 0, -3], [-3, -6, -3]], "nearest_image_Å": 10.7}, "run_times": ["a rough start in PBEsol or PBEsol+U, an HSE06 relaxation, and the couplings in HSE06 and then in the three other methods, in VASP (216 atoms): 2,022 s on 16 vCPUs (AMD EPYC)."]}